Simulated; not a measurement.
{"formula": "YNb2Fe9", "space_group": "R-3m", "property": "magnetocrystalline anisotropy and orbital moments", "method": {"name": "r²SCAN with spin–orbit coupling, in the projected form, by second variation, summed by tetrahedra, without the spins' canting", "program": "dft", "known_error": "On 20 ferromagnetic metals in our tests, given their measured structures and orders, it had the measured easy direction for 16 and the anisotropy constant within a factor of two for 10, but another order can reverse its sign. r²SCAN has no unique form for spins that can tilt. On 60 random magnets with small cells, in the DFT code but with smearing, older PAW data and coarser k-meshes, the spin–orbit part in its multicollinear form, which we trust less, differed from the projected form's by a median of 21%, and had the other sign for 6."}, "notes": ["The anisotropy field is 2K/M, the magnetic hardness is √(K/μ₀M²), and the bound on the energy product is for a coercivity as large as that field.", "The anisotropy is for 0 K, and includes the dipolar energy. We haven't tested the orbital moments against measurements.", "An element's sites are numbered as they come in the structure.", "The remaining notes are on the crystal's structure and ground state.", "r²SCAN puts the magnetic metals Cr, Fe and Co too low in energy beside many of their compounds, so one that has been made can seem unstable, most of all where that element is among its competing phases.", "r²SCAN can give a metal moments that are too large, or that the real one lacks, and can choose the wrong order."], "caution": "Some of these results are doubtful; see the notes after them.", "structure": {"cell": {"a": 4.954, "c": 23.734}, "sites": [["Y", "3a", 0, 0, 0], ["Nb", "6c", 0, 0, 0.1443], ["Fe", "3b", 0, 0, 0.5], ["Fe", "6c", 0, 0, 0.3332], ["Fe", "18h", 0.1655, 0.8345, 0.2477]], "relaxed_in": "r²SCAN", "starting_structure": "a calculated one from the Alexandria database"}, "values": {"anisotropy_constant_MJ_per_m3": 0.28, "anisotropy_energy_meV_per_magnetic_atom": 0.033, "easy_axis": "c", "direction_is_clear_of_the_k_point_error": true, "anisotropy_field_T": 0.56, "magnetic_hardness_parameter": 0.47, "bound_on_the_energy_product_kJ_per_m3": 316, "spin_magnetisation_T": 1.27, "orbital_moments_μB": {"spins along c": {"Y": -0.005, "Nb": -0.025, "Fe1": 0.047, "Fe2": 0.041, "Fe3": 0.046}, "spins along a": {"Y": -0.004, "Nb": -0.024, "Fe1": 0.045, "Fe2": 0.046, "Fe3": 0.046}}}, "ground_state": {"method": "r²SCAN", "program": "dft", "energy_above_hull_meV_per_atom": 7, "magnetic_order": "ferrimagnetic"}, "notes_on_the_results": {"notes": ["Spin–orbit coupling is added to the collinear state by second variation. In r²SCAN the spin moments within atomic spheres are Y −0.30, Nb −0.89, Fe1 2.32, Fe2 2.69, Fe3 2.50 μB. The magnetic atoms are taken to be those of Fe1, Fe2 and Fe3.", "The easy axis is c. Spins at right angles to it, along a, cost 0.0332 meV per magnetic atom more, so K = 0.285 MJ/m³, to within about 0.025 from the k-points and how they are summed.", "In meV per magnetic atom, the energy along a less that along c is made of +0.0112 from spin–orbit coupling in second variation with smearing, +0.0058 from removing the smearing and +0.0162 from the dipolar fields between the atoms (without a sample's shape). Half the change in each element's spin–orbit energy is Y −0.0014, Nb +0.0653, Fe −0.0498. That splits what two elements cause together equally between them, and would add up to the first part if second order were exact. The shares leave out what removing the smearing adds, so they are at best a rough guide to which element causes the anisotropy.", "Orbital moments are means over a site's atoms, projected on orthogonalised (Löwdin) atomic orbitals, in second variation, and positive where parallel to the atom's spin.", "The elements' parts nearly cancel, so second variation may be far off a self-consistent result.", "The dipolar part is summed over the spin density of the run without spin–orbit coupling. It leaves out each atom's field on itself, taking an atom to be all the points that lie nearest to it. With touching spheres as the atoms, it would be +0.0172 meV per magnetic atom, in place of +0.0162.", "In its projected form, r²SCAN sees the spin density only along the direction that is being tested, so a tilt of the spins away from that direction has no exchange field. Symmetry lets the spins cant when they lie along some of these directions. The projected form leaves out the energy of that canting, which can exceed the whole anisotropy, and reverse its sign.", "The finest k-mesh has 2,048 points. The directions' energies are summed on it by tetrahedra, which have no smearing but converge more slowly with the k-mesh. The density, the spin and orbital moments and the elements' shares have a Gaussian smearing of 0.1 eV. The PAW data and the cutoff, of 561 eV, are the defaults of the DFT code."]}, "run_times": {"this_property": ["r²SCAN single point (12 atoms, 256 k-points, spin-polarised): 24 s on 4 vCPUs (Intel Xeon).", "NumPy and SciPy, dipolar sum over the spin density: 7 s on 4 vCPUs (Intel Xeon).", "r²SCAN single point with force-theorem magnetic anisotropy, continued from the converged state (12 atoms, 256 k-points, 2,048-point k-mesh for the non-self-consistent bands, spin-polarised): 4.5 min on 4 vCPUs (Intel Xeon).", "Together these used 20 vCPU-minutes."]}}